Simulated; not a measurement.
{"formula": "NbFeSn", "space_group": "F-43m", "property": "relaxed structure and formation energy", "method": {"name": "r²SCAN", "program": "dft", "known_error": "On magnetic metals in our tests, it missed measured formation enthalpies by 0.08 eV per atom and volumes by 2% on average. Its competing phases and elements may have used any of our builds. Put on one zero, their energies agreed within 0.13 meV per atom in nine of ten, but about one magnetic run in fifty ended in another state."}, "notes": ["A learned potential took the relaxation's first steps, and DFT finished it. No distortion of lower symmetry was looked for, except any that an order of spins or orbitals brings, so the crystal may be unstable against one.", "The values with spin–orbit coupling rest on a further run, with no atom moved and the spins started along c. All the others leave it out.", "The hull is built from a list of measured and predicted phases of these elements, in the same method. Most of those were relaxed by a learned potential and then loosely by DFT, which in a few left the potential's cell as it was.", "In our tests the cohesive energies of 22 transition metals missed by 0.4 eV per atom on average, and a compound carries its elements' errors in proportion.", "The states at the Fermi level are averaged over about 0.1 eV.", "The formation energy is relative to bcc Nb, ferromagnetic bcc Fe and grey Sn.", "r²SCAN puts the magnetic metals Cr, Fe and Co too low in energy beside many of their compounds, so one that has been made can seem unstable, most of all where that element is among its competing phases. In our tests, the formation energies of CoSb, Co₂P, Zr₂Co, HfCo₂, FeGe, FeSi and Cr₃Si lay about 0.1 to 0.2 eV per atom above measured ones, but those of Pt's alloys with Cr or Fe (CrPt₃, FePt, FePt₃ and Fe₃Pt) lay about as far below. r²SCAN puts grey tin, the reference for Sn, about 0.1 eV per atom too far below white tin, the metal (against the real difference in Mehl et al., arXiv:2010.07168). So a metal's formation energy can be about 0.1 eV too high for each Sn atom, as our fit to measured intermetallics also finds, with a wide scatter. That changes its energy above the hull only where elemental Sn is a competing phase.", "r²SCAN can give a metal moments that are too large, or that the real one lacks, and can choose the wrong order."], "caution": "Some of these results are doubtful; see the notes after them.", "values": {"formation_energy_eV_per_atom": -0.026, "energy_above_hull_meV_per_atom": 86, "cohesive_energy_eV_per_atom": 4.81, "band_gap_eV": 0.0, "states_at_fermi_level_per_eV_per_atom": 0.34, "unenhanced_sommerfeld_coefficient_mJ_per_K2_per_mol_of_atoms": 0.81, "density_g_per_cm3": 8.09, "volume_Å3_per_atom": 18.31, "magnetic_order": "ferrimagnetic", "kind_of_order_is_decided_in_this_method": true, "net_moment_μB_per_formula_unit": 1.0, "formation_energy_with_spin_orbit_eV_per_atom": -0.026, "band_gap_with_spin_orbit_eV": 0.0, "states_at_fermi_level_with_spin_orbit_per_eV_per_atom": 0.35, "dimensions_of_bonding": 3, "is_polar": false, "nearest_neighbours_Å": {"Fe–Sn": 2.61, "Nb–Fe": 2.61}, "neighbours": {"Nb": "4 Fe at 2.61 Å and 6 Sn at 3.02 Å", "Fe": "4 Sn at 2.61 Å and 4 Nb at 2.61 Å", "Sn": "4 Fe at 2.61 Å and 6 Nb at 3.02 Å"}, "lowest_mixture_of_other_formulas": [{"formula": "Nb6Sn5", "space_group": "Immm", "share_of_atoms": 0.524, "formation_energy_eV_per_atom": -0.183, "structure_is_from": "the Materials Project"}, {"formula": "Fe", "share_of_atoms": 0.333}, {"formula": "NbSn2", "space_group": "Fddd", "share_of_atoms": 0.143, "formation_energy_eV_per_atom": -0.114, "structure_is_from": "the Materials Project"}], "energy_above_that_mixture_meV_per_atom": 86}, "structure": {"cell": {"a": 6.034}, "sites": [["Nb", "4a", 0, 0, 0], ["Fe", "4c", 0.25, 0.25, 0.25], ["Sn", "4b", 0.5, 0.5, 0.5]], "relaxed_in": "r²SCAN", "before_relaxation": {"source": "a calculated one from the Open Quantum Materials Database", "space_group": "F-43m", "cell": {"a": 5.998}, "sites": [["Nb", "4a", 0, 0, 0], ["Fe", "4c", 0.25, 0.25, 0.25], ["Sn", "4b", 0.5, 0.5, 0.5]]}}, "notes_on_the_results": {"notes": ["Learned potentials relaxed some other structures of this formula and put them higher, and DFT didn't calculate them, so one may still be lower. The nearest is in space group Pnma, and is estimated to lie about 55 meV per atom higher.", "The relaxed crystal is itself among the listed phases, one built by analogy with a form of NbCoSn."]}, "run_times": {"relaxation_and_ground_state": ["The learned potential PET-OMat, first guess at the structure, which DFT may not use (3 atoms): 12 s on 4 vCPUs (AMD EPYC).", "r²SCAN single point, 4 runs (3 atoms, spin-polarised): from 7 s (6×6×6 k-mesh) to 10 s (1,024 k-points, light settings) on 4 vCPUs (AMD EPYC), summing to 33 s.", "r²SCAN relaxation (3 atoms, 9×9×9 k-mesh, spin-polarised, 5 steps): 8 s on 4 vCPUs (AMD EPYC).", "r²SCAN relaxation, 2 runs (spin-polarised, 4 steps): 6 s (6 atoms, 360 k-points) and 10 s (3 atoms, 16×16×16 k-mesh) on 16 vCPUs (AMD EPYC).", "r²SCAN single point, 8 runs (light settings): from 5 s (3 atoms, 9×9×9 k-mesh) to 24 s (12 atoms, 256 k-points, spin-polarised) on 4 vCPUs (AMD EPYC), summing to 91 s.", "r²SCAN single point (6 atoms, 2,048 k-points, spin-polarised): 23 s on 16 vCPUs (AMD EPYC).", "r²SCAN single point with band energies, 2 runs (3 atoms, 16×16×16 k-mesh, spin-polarised): 20 s (bands at 5 k-points) and 21 s (bands at 145 k-points) on 4 vCPUs (AMD EPYC).", "r²SCAN single point with density of states (3 atoms, 14×14×14 k-mesh, spin-polarised): 19 s on 4 vCPUs (AMD EPYC).", "r²SCAN+SOC single point with density of states (3 atoms, 14×14×14 k-mesh): 26 s on 16 vCPUs (AMD EPYC).", "Together these used 31 vCPU-minutes."]}}